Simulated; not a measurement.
{"formula": "LiGdCl4", "space_group": "I4_1/a", "property": "surface energy and band edges", "of": {"face": "(1 1 2)", "termination": "Cl, with 2 Cl at 0.40 Å beneath it as cut"}, "method": {"name": "r²SCAN on a slab, with HSE06 for the band edges that are marked so", "program": "dft", "known_error": "Magnets with a gap are untested, and on ten faces of other crystals ionisation energies were on average 0.8 eV too low in r²SCAN and 0.4 eV off in HSE06, and up to 1.7 and 1.1 too low."}, "notes": ["The slab was started in the crystal's magnetic order, and no other was tried at the face.", "The band edges are the crystal's own, and leave out the face's states in the gap.", "The moments are sizes, for each element's outermost atoms, however deep those lie. Each is within a sphere whose radius is about 0.4 of its atom's shortest bond, so a change in that bond at the face changes the value by that alone.", "The cut breaks 5.4 Gd–Cl (2.76 to 2.87 Å) and 2.7 Li–Cl (2.38 Å) bonds per nm², for the two new faces together.", "The slab's atoms weren't shaken in DFT, so any distortion that orders the orbitals at the face may have been missed. In our tests with a U on six faces whose ions have a choice of orbitals, shaking lowered two surface energies, by 12 and 23%.", "The slab is bare and stoichiometric. A learned potential (PET-OMat, with Tb for Gd) chose its cut and starting positions, from which r²SCAN relaxed it, with its middle held. A reconstruction may have been missed.", "The remaining notes are on the crystal's structure and ground state.", "The gap of a halide in r²SCAN is typically 25 to 35% too narrow, by our tests.", "r²SCAN can choose the wrong magnetic order, or give one to a crystal that really has none."], "caution": "The crystal's structure or ground state is in some doubt; see the notes after the results.", "values": {"surface_energy_J_per_m2": 0.25, "ionisation_energy_eV": 8.09, "electron_affinity_eV": 4.54, "ionisation_energy_hse06_eV": 8.69, "electron_affinity_hse06_eV": 2.89, "gap_at_face_eV": 3.25, "filled_surface_states_above_valence_top_eV": 0.3, "tensile_surface_stress_averaged_over_directions_N_per_m": 1.0, "outer_atoms_move_out_from_slab_middle_A": {"Cl": 0.0}, "moment_within_spheres_of_topmost_atoms_μB": {"Gd": 6.96}, "their_moment_within_spheres_in_the_crystal_μB": {"Gd": 6.97}}, "structure": {"origin_choice": 2, "cell": {"a": 6.465, "c": 13.201}, "sites": [["Li", "4a", 0, 0.25, 0.125], ["Gd", "4b", 0, 0.25, 0.625], ["Cl", "16f", 0.1702, 0.0322, 0.7952]], "relaxed_in": "r²SCAN", "starting_structure": "a measured one from the Crystallography Open Database", "slab": {"atoms": 60, "thickness_A": 18.8, "surface_cell": {"a": 8.03, "b": 9.14, "gamma": 90.0}}}, "ground_state": {"method": "r²SCAN", "program": "dft", "energy_above_hull_meV_per_atom": 1, "magnetic_order": "ferromagnetic", "kind_of_order_is_decided_in_this_method": false}, "notes_on_the_results": {"notes": ["Another cut of this face gives 0.26 J/m².", "The remaining notes are on the crystal's structure and ground state.", "Learned potentials relaxed some other structures of this formula and put them higher, and DFT didn't calculate them, so one may still be lower.", "The magnetic order is undecided, since the lowest states are too close to rank with confidence."]}, "run_times": {"this_property": ["The learned potential PET-OMat, first guess at the structure, which DFT may not use (12 atoms): 10 s on 4 vCPUs (AMD EPYC).", "The learned potential PET-OMat, screening and relaxations of candidate slabs, 4 runs (at most 96 atoms): from 37 s (1 face) to 6.3 min (12 faces) on 16 vCPUs (AMD EPYC), summing to 12 min.", "r²SCAN relaxation in a fixed cell, 10 runs (spin-polarised, cell with vacuum): from 21 s (24 atoms, 9 k-points, 4 steps) to 82 s (72 atoms, 4 k-points, 6 steps) on 16 vCPUs (AMD EPYC), summing to 8.3 min.", "r²SCAN single point, 14 runs (spin-polarised): from 12 s (24 atoms, 30 k-points) to 64 s (60 atoms, 9 k-points, cell with vacuum) on 16 vCPUs (AMD EPYC), summing to 7.6 min.", "r²SCAN single point, 5 runs (spin-polarised): from 16 s (12 atoms, 4×4×4 k-mesh) to 35 s (24 atoms, 4 k-points, cell with vacuum) on 4 vCPUs (AMD EPYC), summing to 2.3 min.", "r²SCAN single point with band energies, 5 runs (spin-polarised, cell with vacuum): from 60 s (36 atoms, 12 k-points, bands at 20 k-points) to 2.3 min (72 atoms, 6 k-points, bands at 17 k-points) on 16 vCPUs (AMD EPYC), summing to 8.0 min.", "r²SCAN single point with band energies, 2 runs (12 atoms, bands at 1 k-point, spin-polarised): 11 s (16 k-points) and 12 s (32 k-points) on 4 vCPUs (AMD EPYC).", "HSE06 single point with band energies (12 atoms, 16 k-points, bands at 3 k-points, spin-polarised): 19 s on 16 vCPUs (AMD EPYC).", "HSE06 single point, 5 runs (spin-polarised, cell with vacuum): from 45 s (24 atoms, 4 k-points) to 1.9 min (36 atoms, 4 k-points) on 16 vCPUs (AMD EPYC), summing to 6.6 min.", "Together these used 12 vCPU-hours.", "These runs were for 5 cuts of its faces together."]}}